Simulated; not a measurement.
{"film": "amorphous In–Ga–Zn oxide (In:Ga:Zn = 3:2:1)", "defect": "two H in an oxygen vacancy", "method": "Plane-wave PAW DFT in VASP 6.6.1, with the potentials In_d, Ga_d_GW, Zn, O and H, at 450 eV, in a periodic amorphous cell of about 72 metal atoms, made self-consistent at the one k-point (¼, ¼, ¼). Each run begins with a rough one in PBEsol, which in a charged cell gives a BRMIX warning, as it starts from neutral atoms. Every run is a single point at a structure that r²SCAN relaxed in our DFT code, in a cell that a learned potential had quenched. A defect's structure is a minimum from a search about one site. It needn't be the lowest there, nor its charge the stable one. The cell has one defect for about 100 O, and a uniform background cancels any charge. Its O are matched to the perfect film's by the least movement, which also names any vacant site, and a distance from the defect is from the nearest of that site and its H. r²SCAN and LAK are meta-GGAs, and HSE06 is a screened hybrid. A quadrupole coupling, as NMR sees it, is C_Q = eQV_zz/h, where V_zz is the largest principal value in size of the electric field gradient at the nucleus, with the atoms at rest and no spin. η is that tensor's asymmetry, from 0 to 1, and near 1 the sign of C_Q means little. Q is 2.85783 for ²H, −25.58 for ¹⁷O, 772 for ¹¹⁵In, 107 for ⁷¹Ga and 122 for ⁶⁷Zn, in mb (Pyykkö, Mol. Phys. 116, 1328, 2018), the last good to 8%. The cores are frozen, so their polarisation is left out. The atoms described are any H, any hydroxyl's O, the nearest metal to any H on metal and, where electrons are trapped, the nearby metal or pair of metals whose spheres gain most s electrons in r²SCAN. Beside an H, those must also match the metals that hold the electrons in our DFT code. If that leaves no O or no metal, the most changed one is added, which is that within 4 Å whose 1s level the defect moves most, up or down. In, Ga and Zn count as bonded to O within 2.65, 2.35 and 2.5 Å, and to H within 2.45, 2.2 and 2.25, and H to O within 1.3. Sites with no such form, which can be most of them, give no value. Two sites that lead to one form count once, and a quantity is over those that have it in all its methods.", "film's_making": "The film is modelled by 8 cubic, periodic and stoichiometric cells of 174 atoms, with no surface and no hydrogen of their own. A learned potential cooled each from a melt, at 10 K/ps from 1,900 to 700 K, at no pressure. r²SCAN relaxed the cells to zero pressure, though a cube keeps a shear stress of about 1 GPa, and aged them: it put a vacancy (neutral, and +2) or a proton at each O, or a hydride beside each metal atom, relaxed, undid that and relaxed again, and kept any form that was over 0.04 eV lower with no O–O or metal–metal bond. A wider search can still find lower ones. A sputtered or ALD film isn't made so, and its structure may differ.", "known_errors": "Against PySCF's r²SCAN with all electrons in 11 small molecules, the gradients at In, Ga and Zn were on average 10 to 12% too small with the usual potentials, and 2 to 4% with semicore ones, which free the next s and p shells. With either they were about 4% too small at O, and 3% too large at H. In four cells of amorphous InGaZnO₄, semicore potentials raised In's by 10%, Ga's by 9% and Zn's by 4%. No value here is corrected for that. In five defects' cells with the usual potentials, a cutoff of 600 eV or four k-points moved an element's in r²SCAN by under 1% on average. No larger cell was tried, and no second code has repeated a film.", "lab_check": "Against seven measured couplings of Zn, Ga and O in crystalline oxides and hydroxides, r²SCAN's median miss was 20%, which misses our bar of 15%, LAK's 20% and HSE06's 18%. r²SCAN's were 20 to 26% too small at three Ga, 43% at the one Zn, and up to 17% too large at three O. With semicore potentials, which we tried afterwards, its median miss was 18%. We found none at In or H, or in a film.", "summary_of": "Quadrupole couplings", "density_g/cm³": 6.15, "cells": 8, "the size of ²H's C_Q at a hydroxyl's H at charge +2, in MHz": {"values": 8, "mean": {"r²SCAN": 0.225, "LAK": 0.223, "HSE06": 0.225}, "standard_deviation": {"r²SCAN": 0.069, "LAK": 0.071, "HSE06": 0.07}, "least": {"r²SCAN": 0.098, "LAK": 0.092, "HSE06": 0.096}, "most": {"r²SCAN": 0.3, "LAK": 0.301, "HSE06": 0.301}, "mean_by_the_atom's_neighbours,_or_for_a_hydroxyl's_H_by_its_O's": {"In2Ga (3 values)": {"r²SCAN": 0.221, "LAK": 0.22, "HSE06": 0.222}, "InGa (4 values)": {"r²SCAN": 0.259, "LAK": 0.259, "HSE06": 0.26}}}, "the size of ²H's C_Q at an H on metal at charge +2, in MHz": {"values": 8, "mean": {"r²SCAN": 0.064, "LAK": 0.066, "HSE06": 0.065}, "standard_deviation": {"r²SCAN": 0.02, "LAK": 0.021, "HSE06": 0.021}, "least": {"r²SCAN": 0.02, "LAK": 0.021, "HSE06": 0.021}, "most": {"r²SCAN": 0.09, "LAK": 0.094, "HSE06": 0.09}}, "the size of ²H's C_Q at an H on metal at charge 0, in MHz": {"values": 16, "how_many_of_those_are_of_a_form_that": {"leaves a lasting rearrangement of the film": 4}, "mean": {"r²SCAN": 0.072, "LAK": 0.074, "HSE06": 0.073}, "standard_deviation": {"r²SCAN": 0.015, "LAK": 0.015, "HSE06": 0.015}, "least": {"r²SCAN": 0.047, "LAK": 0.049, "HSE06": 0.048}, "most": {"r²SCAN": 0.106, "LAK": 0.111, "HSE06": 0.109}, "mean_by_the_atom's_neighbours,_or_for_a_hydroxyl's_H_by_its_O's": {"GaZn (3 values)": {"r²SCAN": 0.081, "LAK": 0.084, "HSE06": 0.083}, "InGa (6 values)": {"r²SCAN": 0.066, "LAK": 0.069, "HSE06": 0.068}}}, "the size of ¹¹⁵In's C_Q at the nearest metal to an H on metal at charge 0, in MHz": {"values": 6, "mean": {"r²SCAN": 295, "LAK": 293, "HSE06": 308}, "standard_deviation": {"r²SCAN": 134, "LAK": 132, "HSE06": 141}, "least": {"r²SCAN": 103, "LAK": 103, "HSE06": 107}, "most": {"r²SCAN": 443, "LAK": 438, "HSE06": 462}}, "the size of ¹⁷O's C_Q at a hydroxyl's O at charge +2, in MHz": {"values": 8, "mean": {"r²SCAN": 5.45, "LAK": 5.57, "HSE06": 5.52}, "standard_deviation": {"r²SCAN": 1.35, "LAK": 1.33, "HSE06": 1.36}, "least": {"r²SCAN": 3.35, "LAK": 3.43, "HSE06": 3.42}, "most": {"r²SCAN": 7.61, "LAK": 7.79, "HSE06": 7.6}, "mean_by_the_atom's_neighbours,_or_for_a_hydroxyl's_H_by_its_O's": {"In2Ga (3 values)": {"r²SCAN": 4.97, "LAK": 5.22, "HSE06": 4.98}, "InGa (4 values)": {"r²SCAN": 6.34, "LAK": 6.36, "HSE06": 6.45}}}, "the size of ¹⁷O's C_Q at the most changed O within 4 Å at charge 0, in MHz": {"values": 8, "how_many_of_those_are_of_a_form_that": {"leaves a lasting rearrangement of the film": 2}, "mean": {"r²SCAN": 3.0, "LAK": 2.84, "HSE06": 3.16}, "standard_deviation": {"r²SCAN": 1.47, "LAK": 1.35, "HSE06": 1.54}, "least": {"r²SCAN": 1.06, "LAK": 1.01, "HSE06": 1.12}, "most": {"r²SCAN": 4.75, "LAK": 4.39, "HSE06": 4.99}}, "the size of ⁷¹Ga's C_Q at the nearest metal to an H on metal at charge +2, in MHz": {"values": 4, "mean": {"r²SCAN": 22.0, "LAK": 22.0, "HSE06": 22.7}, "standard_deviation": {"r²SCAN": 7.8, "LAK": 7.6, "HSE06": 7.7}, "least": {"r²SCAN": 16.5, "LAK": 16.6, "HSE06": 17.1}, "most": {"r²SCAN": 33.5, "LAK": 33.2, "HSE06": 34.1}}, "the size of ⁷¹Ga's C_Q at the nearest metal to an H on metal at charge 0, in MHz": {"values": 9, "how_many_of_those_are_of_a_form_that": {"leaves a lasting rearrangement of the film": 4}, "mean": {"r²SCAN": 16.5, "LAK": 16.5, "HSE06": 16.9}, "standard_deviation": {"r²SCAN": 10.7, "LAK": 10.7, "HSE06": 10.8}, "least": {"r²SCAN": 4.6, "LAK": 4.7, "HSE06": 4.8}, "most": {"r²SCAN": 38.1, "LAK": 38.0, "HSE06": 38.8}}}